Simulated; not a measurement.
{"formula": "Sc2PtAuGe2", "space_group": "P3m1", "property": "electron–phonon coupling and superconductivity", "method": {"name": "Harmonic phonons and their coupling to the electrons by linear response in PBEsol, with spin–orbit coupling, and then the isotropic Eliashberg equations, with an assumed μ* of 0.13, the conventional value (arXiv:cond-mat/9604124), which we take at the phonons' root mean square energy", "program": "dft", "known_error": "In our tests on 11 heavy superconductors it gave 0.4 to 3.4 times the measured transition temperatures, and typically 0.8 times."}, "notes": ["The mesh of phonons stands for a supercell 13 Å wide. The electrons' smearing of 0.4 eV, with which the phonons were calculated, can hide a weak charge-density wave. For the sums over the Fermi surface, the phonons and their coupling were interpolated onto a much denser mesh.", "With an eighth of the points on the mesh for the Fermi surface, λ comes out within 1%. The full mesh's density of states is within 3% of the converged one. The phonons' own mesh wasn't refined. At q = (0.5, 0, 0) and q = (0.5, 0, 0.5) in the reciprocal axes of the cell that is given, where a distortion would double the primitive cell, the phonons are merely interpolated, so an instability there could be missed.", "A transition temperature of zero means that none was found down to 0.1 K.", "It's in PBEsol since we don't run r²SCAN's linear response with spin–orbit coupling."], "caution": "Some of these results are doubtful; see the notes after them.", "structure": {"cell": {"a": 4.28, "c": 6.838}, "sites": [["Sc", "1a", 0, 0, 0], ["Sc", "1a", 0, 0, 0.4824], ["Pt", "1b", "1/3", "2/3", 0.189], ["Au", "1c", "2/3", "1/3", 0.6895], ["Ge", "1b", "1/3", "2/3", 0.7967], ["Ge", "1c", "2/3", "1/3", 0.2763]], "relaxed_in": "r²SCAN", "starting_structure": "a calculated one from the Open Quantum Materials Database"}, "values": {"electron_phonon_coupling_lambda": 0.28, "lambda_by_the_element_that_moves": {"Sc": 0.07, "Pt": 0.06, "Au": 0.07, "Ge": 0.07}, "three_lowest_branches_share_of_lambda_percent": 33, "most_strongly_coupled_share_of_the_zone_that_gives_half_of_lambda_percent": 41, "superconducting_temperature_K": 0.0, "superconducting_temperature_at_other_mu_star_K": {"0.10": 0, "0.16": 0}, "superconducting_temperature_anisotropic_K": 0.0, "sommerfeld_coefficient_with_phonon_enhancement_mJ_per_K2_per_mol_of_formula_units": 5.5, "states_of_both_spins_at_fermi_level_per_eV_per_atom": 0.31, "plasma_energy_eV": 3.5, "root_mean_square_fermi_speed_1e6_m_per_s": 0.52, "coupling_weighted_logarithmic_mean_phonon_energy_meV": 14, "coupling_weighted_root_mean_square_phonon_energy_meV": 18, "lambda_times_mean_square_phonon_energy_meV2": 89, "phonon_energy_below_which_half_of_lambda_lies_meV": 14, "highest_phonon_energy_meV": 33}, "ground_state": {"method": "r²SCAN", "program": "dft", "energy_above_hull_meV_per_atom": 2, "magnetic_order": "none"}, "notes_on_the_results": {"notes": ["The values aren't for the structure given, but for the one to which it relaxes again in PBEsol without spin–orbit coupling, where its volume is 2.3% smaller."]}, "run_times": {"this_property": ["PBEsol single point, 2 runs (6 atoms): 6 s (108 k-points) and 13 s (972 k-points) on 4 vCPUs (Intel Xeon).", "PBEsol relaxation (6 atoms, 450 k-points, 6 steps): 12 s on 4 vCPUs (Intel Xeon).", "PBEsol+SOC DFPT electron–phonon coupling with its ground state, Boltzmann resistivity and Eliashberg equations (6 atoms, 486 k-points, 18-point q-mesh, 9,216-point fine k- and q-mesh): 49 min on 60 vCPUs (Intel Xeon).", "Together these used 49 vCPU-hours."]}}